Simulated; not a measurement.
{"formula": "Mg2Ni2Ge3", "space_group": "C2/m", "property": "electric field gradients and quadrupole couplings", "method": {"name": "r²SCAN", "program": "our DFT code", "known_error": "In our tests on 74 crystals, 83 quadrupole couplings of various elements lay typically 10% from the measured ones, and within 25% four times in five, though small ones can be far off."}, "notes": ["The gradients are for atoms at rest. Vzz is the tensor's principal value of largest size. A coupling is the size of eQVzz/h, for the isotope's tabulated quadrupole moment Q (Stone, IAEA, INDC(NDS)-0833, 2021). A site's number counts its element's sites in the structure's order.", "The gradient at Ni is less sure than the known error says. In our repeats of gradients over 0.3 × 10²¹ V/m² that passed our other checks, our DFT code's and VASP's sizes differed by over a quarter at 17 of 48 sites of Ni and 12 of 44 of Ir, against 4% of all others."], "caution": "Some of these results are doubtful; see the notes after them.", "structure": {"cell": {"a": 9.495, "b": 3.842, "c": 6.581, "beta": 116.35}, "sites": [["Mg", "4i", 0.3438, 0, 0.1977], ["Ni", "4i", 0.3715, 0, 0.7853], ["Ge", "2a", 0, 0, 0], ["Ge", "4i", 0.1238, 0, 0.4578]], "relaxed_in": "r²SCAN", "starting_structure": "a calculated one from the Alexandria database"}, "values": {"sites": {"Mg": {"Vzz_1e21_V_per_m2": -0.92, "asymmetry": 0.42, "Vzz_axis": "along a (towards a neighbouring Ni)", "isotope": "25Mg", "quadrupole_coupling_size_MHz": 4.45, "highest_NQR_line_MHz": 1.29}, "Ni": {"Vzz_1e21_V_per_m2": -1.86, "asymmetry": 0.88, "isotope": "61Ni", "quadrupole_coupling_size_MHz": 7.3, "highest_NQR_line_MHz": 4.09}, "Ge1": {"Vzz_1e21_V_per_m2": -13.2, "asymmetry": 0.79, "isotope": "73Ge", "quadrupole_coupling_size_MHz": 62.8, "highest_NQR_line_MHz": 9.92}, "Ge2": {"Vzz_1e21_V_per_m2": 7.28, "asymmetry": 0.64, "isotope": "73Ge", "quadrupole_coupling_size_MHz": 34.5, "highest_NQR_line_MHz": 5.55}}}, "ground_state": {"method": "r²SCAN", "program": "our DFT code", "energy_above_hull_meV_per_atom": 93, "magnetic_order": "none"}, "notes_on_the_results": {"notes": ["At Ni, Ge1 and Ge2, a coarser mesh of k-points may change the gradient by up to a quarter, or by 0.04 × 10²¹ V/m² where it is small.", "Where the asymmetry is near 1, Vzz's sign and axis say little."]}, "run_times": {"this_property": ["Our DFT code, r²SCAN single point with electric field gradients, 2 runs (7 atoms): 15 s (1,728 k-points) and 31 s (3,872 k-points) on 16 vCPUs (AMD EPYC)."]}}